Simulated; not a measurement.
{"material": "amorphous SiO₂/largely crystalline HfO₂ with an oxide layer of 50% Sn and 50% Sr", "family": "dipole layers between amorphous silica and largely crystalline hafnia", "design": {"dopant": "Sr", "codopant": "Sn", "share": 50}, "added_cations_1e14_per_cm2": {"Sn": 3.63, "Sr": 3.63}, "method": "Learned potentials made this structure. NEP89 quenched the two films, and PET-MAD relaxed them, and then, with every mass set to 25 u, melted the middle of the stack at 5000 K, held it at 3200 K for 4.5 ps, cooled it to 1400 K in 9 ps and then to 100 K, and relaxed it. r²SCAN at 500 eV (PAW, Γ point, dipole correction) then relaxed it for up to 12 steps, towards 0.12 eV/Å. Atoms tagged 0 stayed where the potentials put them, and those tagged 2 moved as one body. The undoped stacks' and crystalline oxides' values were calculated beforehand in the DFT code, with the same PAW files. A threshold shift is the vacuum step of a blank, which is the same stack with a layer of HfO₂, less this stack's.", "check_against_measurements": "This method missed its check: for six elements, differences between mean shifts were 0.32 V off, where 0.25 was allowed and predicting no change gives 0.44. That supports a large change's direction, and not its size. The other quantities are unchecked. No measured shift was compared for Sn. Measured with Sr alone, in other stacks: the most negative of five caps of unknown dose (Kirsch et al., Applied Physics Letters, 2008), whose shifts were 0.25 to 0.6 V in size (Sivasubramani et al., VLSI Symposium 2007).", "limits": "There is no silicon channel, gate metal or fixed charge, and the layer was put at the interface by hand. The potentials have no explicit long-range electrostatics. PET-MAD's energies favour large dipoles more than r²SCAN's do, so it probably exaggerates differences between layers. The slab's free faces can set its gap. The melt's height is fixed by an assumed volume for each oxide, which the added thickness mostly repeats.", "note": "This is one small glass. Its step scatters from glass to glass by 0.6 to 1.2 V, depending on the layer, so only the mean of many is a prediction. A state's shares are as the DFT code divides it among the atoms, and another division would give other shares.", "zero_of_the_shifts": "The blank only adds HfO₂ to HfO₂, which should shift nothing, yet its vacuum step lies 0.26 ± 0.05 V from that of the stack with no layer, for an unknown cause. So the zero of these shifts is unsure by about that much, and those from the blank were mostly more negative than the measured ones.", "threshold_shift_of_all_cells_V": {"mean": -0.624, "standard_error": 0.077, "cells": 123, "mean_from_the_stack_with_no_layer": -0.378}, "r2SCAN": {"vacuum_step_hafnia_less_silica_eV": -0.561, "slab_gap_eV": 2.649, "highest_filled_state_shares": {"O": 0.95, "Si": 0.0, "Hf": 0.04, "Sr": 0.01, "Sn": 0.0}, "lowest_empty_state_shares": {"O": 0.57, "Si": 0.03, "Hf": 0.06, "Sr": 0.01, "Sn": 0.33}, "threshold_shift_V": -1.114, "largest_force_left_eV_per_angstrom": 0.092, "dopants": {"Sn": {"effective_coordination_number": 4.5, "oxygen_bond_angstrom": 1.987, "share_of_its_oxygens_on_Si": 0.29, "share_of_its_oxygens_on_Hf": 0.71}, "Sr": {"effective_coordination_number": 5.04, "oxygen_bond_angstrom": 2.513, "share_of_its_oxygens_on_Si": 0.41, "share_of_its_oxygens_on_Hf": 0.73}}, "Si_O_Si_bridges": 41, "oxygens_on_one_Si": 14, "O_O_bonds": 0}, "structure_from_the_learned_potentials": {"cell_angstrom": [10.5, 10.5, 29.0], "elements": "O O O Si O O O Si Si Si O O O O Si O O O O O O O O O O Si Si O O O Si Si O Si O O Si O O O Si Si Si O Si O O Si O O O O O O O O Si O Si O O Si Si O Si O Si Si O Si O O O Hf O O Hf O O Hf O O O Hf O O Hf Hf Hf O O Hf Hf O O O Hf Hf O O O O O O O Hf O Hf Hf Hf O O O O O O O Hf O O Hf O O Hf O Hf O O O Hf Hf O Hf O O O O O O O O Hf Hf O O Sr O Sn O Sn Sr O Sn O O Sn Sr O Sr O O O O O", "tags": "10011101101011011000001010011010111000100000101001110010001011000011011122122111111212222111221121222212211112121222111122112111111121211222212111111111111111111111", "positions_angstrom": [[5.827, 3.243, 15.334], [8.244, 7.063, 5.068], [1.873, 1.411, 6.887], [1.65, 6.028, 11.524], [0.173, 6.6, 11.536], [2.356, 6.106, 10.026], [1.326, 9.439, 7.156], [6.642, 6.343, 10.708], [0.196, 3.04, 9.302], [7.905, 9.722, 8.363], [5.995, 3.165, 12.536], [9.821, 8.393, 6.346], [6.985, 9.643, 12.225], [2.89, 3.069, 15.595], [4.308, 3.884, 6.276], [0.629, 0.791, 17.393], [4.047, 3.664, 10.591], [9.495, 9.501, 8.693], [7.973, 9.884, 5.152], [5.726, 4.216, 5.553], [7.394, 2.097, 5.42], [3.8, 10.243, 7.381], [1.191, 1.99, 13.228], [7.485, 3.846, 7.469], [7.338, 5.7, 9.382], [7.238, 3.66, 5.856], [0.405, 1.994, 6.636], [0.158, 10.442, 11.888], [8.419, 10.091, 15.634], [1.698, 5.361, 7.623], [6.179, 9.39, 10.856], [2.68, 9.256, 8.004], [8.097, 5.232, 14.512], [3.211, 10.173, 10.91], [0.094, 2.351, 10.77], [7.784, 0.582, 7.482], [1.443, 4.853, 6.092], [3.001, 4.612, 5.582], [1.795, 3.423, 9.122], [8.394, 4.509, 5.078], [8.338, 4.94, 8.327], [3.43, 1.327, 7.276], [1.965, 6.646, 8.562], [0.536, 7.417, 8.619], [6.106, 2.337, 13.964], [4.382, 4.26, 7.88], [9.528, 4.249, 9.317], [0.031, 8.687, 7.748], [7.431, 8.528, 7.324], [2.487, 9.564, 9.583], [4.818, 10.227, 10.686], [7.168, 9.958, 9.722], [0.649, 3.451, 5.999], [0.347, 5.81, 5.289], [7.55, 1.607, 13.932], [4.195, 2.248, 6.189], [9.213, 5.822, 5.604], [9.158, 5.789, 7.231], [4.761, 4.082, 11.974], [9.852, 1.128, 5.756], [7.761, 6.414, 11.91], [1.784, 7.292, 15.23], [8.248, 0.815, 5.928], [3.086, 7.684, 7.943], [8.273, 8.459, 5.909], [10.147, 2.132, 8.031], [3.57, 7.957, 13.087], [3.461, 3.434, 9.106], [3.798, 1.894, 8.748], [0.958, 1.282, 11.793], [3.082, 9.208, 12.201], [6.034, 7.804, 10.422], [9.155, 1.012, 21.657], [5.232, 9.848, 22.357], [9.982, 6.228, 16.734], [3.958, 2.706, 23.555], [5.431, 6.169, 22.045], [5.876, 1.229, 17.556], [9.528, 7.878, 21.238], [4.218, 4.204, 19.401], [8.579, 2.461, 16.346], [0.208, 3.943, 17.664], [3.172, 9.739, 18.365], [2.851, 7.731, 23.301], [1.883, 7.511, 19.35], [1.063, 4.382, 21.862], [5.325, 2.635, 22.015], [7.785, 0.969, 23.193], [0.394, 6.378, 21.845], [7.834, 10.042, 18.69], [8.043, 4.581, 17.875], [8.981, 0.482, 17.338], [2.611, 4.384, 23.164], [3.412, 9.686, 23.75], [8.935, 3.85, 21.338], [10.351, 5.693, 19.684], [10.493, 2.58, 22.122], [6.374, 0.694, 19.426], [6.03, 8.117, 22.846], [6.88, 5.956, 23.542], [3.817, 4.289, 21.519], [6.346, 4.354, 21.638], [2.756, 6.69, 12.516], [8.745, 9.49, 23.155], [1.157, 8.326, 22.392], [3.972, 8.064, 19.505], [0.225, 9.903, 19.727], [9.181, 7.984, 15.786], [9.214, 3.847, 19.366], [8.006, 7.59, 22.716], [8.057, 2.101, 18.84], [9.154, 2.638, 23.674], [7.803, 8.098, 14.214], [1.48, 2.714, 23.727], [1.582, 6.14, 23.606], [1.135, 0.723, 22.186], [7.56, 7.413, 16.875], [1.096, 5.996, 18.049], [5.246, 4.291, 17.615], [4.705, 6.12, 19.941], [10.242, 9.819, 21.593], [3.885, 7.759, 21.643], [4.492, 7.387, 17.733], [6.803, 2.998, 17.276], [6.169, 0.026, 23.932], [6.887, 10.203, 14.174], [5.382, 9.508, 20.128], [0.224, 2.563, 19.93], [5.176, 0.998, 14.069], [3.998, 4.656, 16.054], [9.294, 4.412, 15.959], [2.816, 4.988, 17.905], [7.917, 4.282, 23.04], [7.158, 6.897, 21.052], [6.448, 0.907, 21.628], [3.172, 2.485, 18.748], [5.175, 7.752, 13.141], [6.679, 2.721, 23.523], [9.31, 6.015, 23.052], [3.835, 0.909, 21.679], [4.036, 5.997, 23.564], [1.293, 9.258, 18.249], [2.71, 1.105, 23.325], [5.496, 2.638, 19.876], [0.34, 7.674, 14.565], [9.511, 8.53, 12.074], [0.119, 4.128, 14.578], [1.937, 3.692, 13.866], [5.559, 9.488, 15.564], [6.712, 6.477, 13.691], [9.482, 4.452, 12.288], [2.343, 5.74, 15.25], [1.34, 2.406, 18.295], [5.397, 6.093, 15.24], [1.457, 4.503, 12.063], [5.727, 7.75, 16.361], [8.332, 7.544, 19.149], [9.915, 9.022, 17.332], [3.911, 0.703, 16.214], [1.677, 7.663, 16.829], [2.488, 1.084, 11.182], [5.512, 5.472, 11.519], [3.858, 4.203, 13.309], [2.987, 8.22, 14.61]]}, "structure_after_r2SCAN": {"cell_angstrom": [10.5, 10.5, 29.0], "elements": "O O O Si O O O Si Si Si O O O O Si O O O O O O O O O O Si Si O O O Si Si O Si O O Si O O O Si Si Si O Si O O Si O O O O O O O O Si O Si O O Si Si O Si O Si Si O Si O O O Hf O O Hf O O Hf O O O Hf O O Hf Hf Hf O O Hf Hf O O O Hf Hf O O O O O O O Hf O Hf Hf Hf O O O O O O O Hf O O Hf O O Hf O Hf O O O Hf Hf O Hf O O O O O O O O Hf Hf O O Sr O Sn O Sn Sr O Sn O O Sn Sr O Sr O O O O O", "tags": "10011101101011011000001010011010111000100000101001110010001011000011011122122111111212222111221121222212211112121222111122112111111121211222212111111111111111111111", "positions_angstrom": [[5.746, 3.396, 15.224], [8.244, 7.063, 5.068], [1.873, 1.411, 6.887], [1.548, 6.121, 11.473], [0.064, 6.67, 11.412], [2.338, 6.122, 10.023], [1.326, 9.439, 7.156], [6.557, 6.426, 10.596], [0.181, 3.054, 9.295], [7.905, 9.722, 8.363], [5.937, 3.364, 12.47], [9.821, 8.393, 6.346], [6.873, 9.74, 12.141], [2.778, 3.221, 15.524], [4.308, 3.884, 6.276], [0.495, 0.976, 17.209], [3.968, 3.699, 10.574], [9.495, 9.501, 8.693], [7.973, 9.884, 5.152], [5.726, 4.216, 5.553], [7.394, 2.097, 5.42], [3.8, 10.243, 7.381], [1.233, 2.053, 13.203], [7.485, 3.846, 7.469], [7.312, 5.738, 9.324], [7.238, 3.66, 5.856], [0.405, 1.994, 6.636], [0.142, 10.518, 11.874], [8.296, 10.24, 15.5], [1.698, 5.361, 7.623], [6.101, 9.461, 10.772], [2.68, 9.256, 8.004], [7.962, 5.348, 14.357], [3.156, 10.272, 10.849], [0.053, 2.415, 10.774], [7.784, 0.582, 7.482], [1.443, 4.853, 6.092], [3.001, 4.612, 5.582], [1.773, 3.423, 9.087], [8.394, 4.509, 5.078], [8.338, 4.94, 8.327], [3.43, 1.327, 7.276], [1.965, 6.646, 8.562], [0.536, 7.417, 8.619], [6.037, 2.491, 13.866], [4.382, 4.26, 7.88], [9.513, 4.264, 9.31], [0.031, 8.687, 7.748], [7.431, 8.528, 7.324], [2.429, 9.582, 9.567], [4.752, 10.3, 10.56], [7.166, 10.012, 9.702], [0.649, 3.451, 5.999], [0.347, 5.81, 5.289], [7.471, 1.748, 13.791], [4.195, 2.248, 6.189], [9.213, 5.822, 5.604], [9.158, 5.789, 7.231], [4.669, 4.227, 11.92], [9.852, 1.128, 5.756], [7.65, 6.523, 11.808], [1.649, 7.437, 15.092], [8.248, 0.815, 5.928], [3.086, 7.684, 7.943], [8.273, 8.459, 5.909], [10.147, 2.132, 8.031], [3.476, 8.088, 13.017], [3.438, 3.434, 9.089], [3.798, 1.894, 8.748], [0.935, 1.359, 11.776], [3.03, 9.386, 12.184], [5.963, 7.89, 10.282], [8.986, 1.196, 21.47], [5.062, 10.033, 22.171], [9.828, 6.375, 16.549], [3.788, 2.89, 23.369], [5.261, 6.353, 21.858], [5.73, 1.371, 17.389], [9.358, 8.068, 21.046], [4.071, 4.388, 19.235], [8.425, 2.602, 16.223], [0.078, 4.111, 17.488], [3.02, 9.907, 18.172], [2.682, 7.916, 23.115], [1.712, 7.695, 19.19], [0.894, 4.566, 21.676], [5.155, 2.82, 21.828], [7.616, 1.153, 23.006], [0.224, 6.562, 21.658], [7.684, 10.188, 18.53], [7.906, 4.741, 17.71], [8.852, 0.651, 17.206], [2.442, 4.569, 22.978], [3.242, 9.871, 23.564], [8.769, 4.033, 21.146], [10.19, 5.865, 19.5], [10.323, 2.764, 21.935], [6.236, 0.848, 19.264], [5.861, 8.302, 22.66], [6.71, 6.141, 23.356], [3.648, 4.473, 21.333], [6.176, 4.539, 21.451], [2.604, 6.859, 12.456], [8.576, 9.674, 22.969], [0.987, 8.511, 22.206], [3.81, 8.233, 19.332], [0.068, 10.144, 19.544], [9.067, 8.148, 15.649], [9.081, 3.998, 19.195], [7.837, 7.775, 22.53], [7.918, 2.25, 18.701], [8.984, 2.823, 23.488], [7.714, 8.238, 14.068], [1.311, 2.899, 23.54], [1.412, 6.325, 23.419], [0.966, 0.907, 22.0], [7.419, 7.571, 16.694], [0.942, 6.162, 17.879], [5.113, 4.492, 17.461], [4.55, 6.309, 19.757], [10.073, 10.003, 21.407], [3.715, 7.943, 21.457], [4.304, 7.535, 17.542], [6.637, 3.155, 17.173], [5.999, 0.21, 23.746], [6.787, 10.354, 14.066], [5.222, 9.665, 19.94], [0.096, 2.736, 19.744], [5.086, 1.171, 13.942], [3.88, 4.835, 15.915], [9.14, 4.539, 15.819], [2.669, 5.164, 17.77], [7.748, 4.467, 22.854], [6.992, 7.066, 20.874], [6.279, 1.092, 21.442], [3.035, 2.653, 18.599], [5.072, 7.859, 12.998], [6.509, 2.906, 23.336], [9.14, 6.199, 22.866], [3.665, 1.094, 21.492], [3.867, 6.181, 23.377], [1.138, 9.428, 18.099], [2.541, 1.29, 23.139], [5.369, 2.828, 19.666], [0.226, 7.839, 14.398], [9.443, 8.632, 11.98], [-0.027, 4.207, 14.444], [1.825, 3.822, 13.813], [5.436, 9.633, 15.408], [6.616, 6.628, 13.576], [9.355, 4.547, 12.18], [2.174, 5.873, 15.122], [1.216, 2.575, 18.112], [5.273, 6.251, 15.094], [1.362, 4.604, 12.014], [5.579, 7.905, 16.219], [8.159, 7.671, 18.981], [9.781, 9.197, 17.184], [3.755, 0.835, 16.059], [1.506, 7.823, 16.677], [2.43, 1.183, 11.08], [5.382, 5.6, 11.371], [3.757, 4.372, 13.248], [2.906, 8.342, 14.541]]}, "run_times": ["melt and quench of 2 cells with the learned potential PET-MAD, 64 runs (164 atoms): 2,154 to 6,388 s each on 4 vCPUs (AMD EPYC, Intel Xeon).", "r²SCAN relaxation, 127 runs (164 atoms): 113 to 1,072 s each on 16 vCPUs (AMD EPYC, Intel Xeon).", "HSE06 single point, 3 runs (164 atoms): 432 to 1,224 s each on 16 vCPUs (AMD EPYC, Intel Xeon)."]}